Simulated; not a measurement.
{"formula": "Y5Te4Se", "space_group": "I4/mmm", "property": "electric field gradients and quadrupole couplings", "method": {"name": "r²SCAN+rVV10", "program": "dft", "known_error": "In our tests on 74 crystals, 83 quadrupole couplings of various elements lay typically 10% from the measured ones, and within 25% four times in five, though small ones can be far off."}, "notes": ["The gradients are for atoms at rest. Vzz is the tensor's principal value of largest size. A site's number counts its element's sites in the structure's order.", "Spin–orbit coupling is left out, which can move the gradients at and beside Te. In our tests it moved some heavy elements' by next to nothing, and Bi's in Bi₂Se₃ by over half."], "structure": {"cell": {"a": 4.227, "c": 31.311}, "sites": [["Y", "2a", 0, 0, 0], ["Y", "4e", 0, 0, 0.2116], ["Y", "4e", 0, 0, 0.4125], ["Te", "4e", 0, 0, 0.1018], ["Te", "4e", 0, 0, 0.3098], ["Se", "2b", 0, 0, 0.5]], "relaxed_in": "r²SCAN+rVV10", "starting_structure": "a calculated one from the Alexandria database"}, "values": {"sites": {"Y1": {"Vzz_1e21_V_per_m2": -1.8, "asymmetry": 0.0}, "Y2": {"Vzz_1e21_V_per_m2": 4.35, "asymmetry": 0.0}, "Y3": {"Vzz_1e21_V_per_m2": 0.91, "asymmetry": 0.0}, "Te1": {"Vzz_1e21_V_per_m2": 8.25, "asymmetry": 0.0}, "Te2": {"Vzz_1e21_V_per_m2": 5.87, "asymmetry": 0.0}, "Se": {"Vzz_1e21_V_per_m2": -7.92, "asymmetry": 0.0, "Vzz_axis": "along c (towards a neighbouring Y)"}}}, "ground_state": {"method": "r²SCAN+rVV10", "program": "dft", "energy_above_hull_meV_per_atom": 48, "magnetic_order": "none"}, "notes_on_the_results": {"notes": ["By Löwdin's projections, Se's p orbital along the axis of Vzz holds 1.56 electrons, and the two across it 1.54 each on average. These counts move charge from anions to cations, so they compare only between sites with like neighbours, and to about 0.03 electron. In our tests an imbalance of under 0.2 electron followed the gradient poorly.", "At Y1, Y2, Y3, Te1 and Te2, a coarser mesh of k-points may change the gradient by up to a quarter, or by 0.04 × 10²¹ V/m² where it is small."]}, "run_times": {"this_property": ["r²SCAN+rVV10 single point with electric field gradients, 2 runs (10 atoms): 13 s (675 k-points) and 20 s (1,600 k-points) on 16 vCPUs (AMD EPYC).", "r²SCAN+rVV10 single point (10 atoms, 324 k-points): 40 s on 4 vCPUs (AMD EPYC).", "Together these used 11 vCPU-minutes."]}}